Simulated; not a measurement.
{"material": "amorphous SiO₂/largely crystalline HfO₂ with an oxide layer of 75% Zr and 25% Y", "family": "dipole layers between amorphous silica and largely crystalline hafnia", "design": {"dopant": "Y", "codopant": "Zr", "share": 75}, "added_cations_1e14_per_cm2": {"Y": 1.81, "Zr": 5.44}, "method": "Learned potentials made this structure. NEP89 quenched the two films, and PET-MAD relaxed them, and then, with every mass set to 25 u, melted the middle of the stack at 5000 K, held it at 3200 K for 4.5 ps, cooled it to 1400 K in 9 ps and then to 100 K, and relaxed it. r²SCAN at 500 eV (PAW, Γ point, dipole correction) then relaxed it for up to 12 steps, towards 0.12 eV/Å. Atoms tagged 0 stayed where the potentials put them, and those tagged 2 moved as one body. The undoped stacks' and crystalline oxides' values were calculated beforehand in the DFT code, with the same PAW files. A threshold shift is the vacuum step of a blank, which is the same stack with a layer of HfO₂, less this stack's.", "check_against_measurements": "This method missed its check: for six elements, differences between mean shifts were 0.32 V off, where 0.25 was allowed and predicting no change gives 0.44. That supports a large change's direction, and not its size. The other quantities are unchecked. Measured with Y alone, in other stacks: −0.14 V for 0.1 nm of its oxide, and −0.22 V for 0.7 nm (Zheng et al., IEEE Transactions on Electron Devices, 2022). No measured shift was compared for Zr.", "limits": "There is no silicon channel, gate metal or fixed charge, and the layer was put at the interface by hand. The potentials have no explicit long-range electrostatics. PET-MAD's energies favour large dipoles more than r²SCAN's do, so it probably exaggerates differences between layers. The slab's free faces can set its gap. The melt's height is fixed by an assumed volume for each oxide, which the added thickness mostly repeats.", "note": "This is one small glass. Its step scatters from glass to glass by 0.6 to 1.2 V, depending on the layer, so only the mean of many is a prediction. A state's shares are as the DFT code divides it among the atoms, and another division would give other shares.", "zero_of_the_shifts": "The blank only adds HfO₂ to HfO₂, which should shift nothing, yet its vacuum step lies 0.26 ± 0.05 V from that of the stack with no layer, for an unknown cause. So the zero of these shifts is unsure by about that much, and those from the blank were mostly more negative than the measured ones. This layer's mean shift is negative from the blank and positive from the stack with no layer, so the calculation doesn't show which way it moves a threshold.", "threshold_shift_of_all_cells_V": {"mean": -0.12, "standard_error": 0.061, "cells": 127, "mean_from_the_stack_with_no_layer": 0.141}, "r2SCAN": {"vacuum_step_hafnia_less_silica_eV": -2.49, "slab_gap_eV": 2.918, "highest_filled_state_shares": {"Si": 0.04, "O": 0.95, "Hf": 0.0, "Zr": 0.0, "Y": 0.01}, "lowest_empty_state_shares": {"Si": 0.0, "O": 0.37, "Hf": 0.17, "Zr": 0.45, "Y": 0.0}, "threshold_shift_V": 0.712, "largest_force_left_eV_per_angstrom": 0.113, "dopants": {"Y": {"effective_coordination_number": 6.17, "oxygen_bond_angstrom": 2.269, "share_of_its_oxygens_on_Si": 0.38, "share_of_its_oxygens_on_Hf": 0.46}, "Zr": {"effective_coordination_number": 5.1, "oxygen_bond_angstrom": 2.073, "share_of_its_oxygens_on_Si": 0.33, "share_of_its_oxygens_on_Hf": 0.54}}, "Si_O_Si_bridges": 42, "oxygens_on_one_Si": 12, "O_O_bonds": 0}, "structure_from_the_learned_potentials": {"cell_angstrom": [10.5, 10.5, 29.0], "elements": "Si O O Si O O O O O O O O O O Si O O O O Si O Si O Si O O O Si O O Si O Si Si O O O O O Si O O Si Si Si Si Si O O O O O O Si Si O O O Si Si Si Si O O O O O O Si Si O O O O O Hf O O Hf Hf O O O Hf Hf O Hf O Hf O O Hf O O O O O O O O O O Hf Hf O Hf O Hf Hf Hf O O Hf O O O O O O O O Hf O O O O O O Hf O O Hf O Hf Hf O Hf O Hf Hf Hf O O O O O O Zr O O O Zr O O O O O O Zr Zr O Zr O O Y Zr Y", "tags": "01100000110010110111111101010010011001101110101111100110110000110000011012222112121222122211122222122121112111112111221112112121122211112221212211111111111111111111111", "positions_angstrom": [[5.218, 5.362, 7.866], [0.769, 9.507, 15.937], [7.976, 3.853, 9.07], [4.324, 3.213, 5.977], [1.137, 1.319, 5.793], [6.629, 0.207, 5.995], [0.399, 10.289, 7.947], [4.559, 6.758, 7.307], [1.829, 5.347, 9.124], [1.266, 1.139, 11.86], [2.836, 3.386, 5.335], [2.194, 7.564, 6.523], [0.968, 7.989, 9.601], [7.838, 1.337, 8.113], [1.584, 3.711, 9.074], [9.792, 5.959, 9.816], [4.456, 1.588, 6.106], [9.335, 9.428, 9.898], [7.601, 5.746, 11.187], [9.03, 1.914, 11.988], [5.453, 5.434, 9.446], [4.11, 10.055, 9.224], [2.867, 0.54, 9.564], [6.197, 2.839, 11.898], [0.028, 6.51, 5.374], [8.993, 0.303, 12.325], [10.154, 7.907, 7.528], [0.924, 6.414, 10.053], [5.563, 3.87, 5.101], [4.366, 4.037, 7.4], [2.548, 1.444, 10.864], [4.326, 9.26, 6.154], [7.028, 4.199, 5.803], [9.371, 4.667, 8.913], [9.491, 8.245, 12.371], [3.38, 8.829, 8.519], [7.637, 2.713, 6.011], [4.867, 9.465, 10.493], [3.753, 1.034, 11.84], [1.472, 2.885, 6.072], [1.048, 6.137, 11.606], [7.242, 9.041, 11.301], [5.722, 8.62, 11.559], [0.607, 7.782, 6.205], [1.891, 8.942, 14.934], [0.201, 0.11, 6.326], [8.822, 9.369, 11.483], [5.533, 4.323, 11.824], [5.146, 4.812, 18.139], [10.118, 2.897, 12.685], [5.291, 9.162, 13.033], [1.792, 2.91, 7.663], [9.182, 0.542, 6.014], [6.048, 5.657, 10.958], [7.736, 2.278, 9.435], [9.522, 5.233, 7.424], [6.355, 2.219, 10.366], [2.383, 2.952, 10.272], [10.381, 8.952, 8.76], [7.81, 1.194, 6.511], [5.103, 0.162, 6.547], [3.623, 8.076, 7.094], [10.489, 3.559, 9.278], [8.956, 1.84, 10.383], [5.194, 0.178, 8.155], [0.514, 9.245, 5.49], [6.644, 5.122, 7.098], [0.252, 3.848, 5.598], [9.777, 5.136, 5.837], [1.389, 0.906, 13.474], [4.019, 6.943, 16.822], [8.309, 4.967, 5.115], [8.546, 2.399, 18.749], [5.446, 8.468, 22.074], [5.447, 5.749, 21.89], [1.949, 7.004, 23.472], [1.948, 5.75, 21.89], [6.238, 3.673, 15.88], [9.012, 5.932, 19.668], [5.444, 1.748, 23.463], [7.222, 10.28, 19.957], [3.694, 0.455, 23.828], [9.997, 0.276, 17.944], [7.195, 9.586, 22.36], [0.196, 4.341, 22.378], [1.943, 3.223, 22.081], [2.253, 5.882, 16.142], [7.192, 2.895, 23.897], [8.942, 1.748, 23.466], [8.945, 3.226, 22.085], [0.223, 4.508, 20.23], [5.519, 5.674, 16.369], [6.719, 7.196, 16.233], [7.194, 8.15, 23.894], [1.939, 0.5, 21.877], [8.949, 5.754, 21.896], [8.942, 0.501, 21.877], [1.947, 8.47, 22.074], [3.725, 9.718, 20.227], [0.193, 2.895, 23.899], [5.444, 0.497, 21.876], [7.181, 5.092, 20.177], [3.695, 4.338, 22.37], [1.88, 0.585, 19.741], [0.212, 7.07, 19.896], [5.357, 5.932, 19.826], [3.697, 8.152, 23.892], [1.819, 5.937, 19.738], [7.241, 2.281, 17.178], [0.153, 3.322, 18.549], [9.47, 4.863, 18.066], [3.726, 4.543, 20.256], [5.446, 7.002, 23.473], [3.348, 9.543, 15.455], [3.702, 2.712, 16.656], [1.793, 7.095, 17.85], [7.192, 0.454, 23.833], [3.699, 5.707, 23.845], [3.627, 1.75, 19.996], [4.862, 10.029, 17.871], [2.67, 1.669, 14.234], [3.696, 9.586, 22.356], [1.985, 4.502, 18.232], [1.95, 1.889, 18.106], [7.196, 5.707, 23.85], [8.993, 2.386, 16.061], [8.946, 8.473, 22.082], [0.19, 9.821, 20.19], [9.116, 0.714, 19.759], [5.446, 3.222, 22.078], [0.204, 5.707, 23.853], [1.942, 1.748, 23.464], [9.106, 5.128, 14.174], [3.69, 3.241, 18.636], [3.691, 8.278, 18.362], [2.263, 9.793, 18.135], [0.197, 9.588, 22.358], [0.191, 0.453, 23.833], [8.948, 7.005, 23.478], [5.292, 0.492, 19.724], [7.195, 4.34, 22.375], [8.926, 8.815, 16.483], [3.693, 2.896, 23.894], [0.2, 8.151, 23.892], [5.718, 7.646, 18.816], [0.142, 1.131, 14.481], [7.443, 0.342, 16.854], [10.004, 3.56, 14.617], [8.456, 7.674, 18.763], [1.9, 9.804, 13.518], [4.968, 1.019, 15.388], [9.509, 0.204, 16.016], [3.508, 7.04, 19.915], [5.36, 7.045, 11.48], [5.369, 2.162, 13.17], [1.843, 7.341, 14.889], [1.086, 4.392, 15.552], [0.264, 1.918, 20.047], [7.188, 8.629, 17.48], [3.415, 0.629, 16.74], [3.968, 5.016, 15.169], [4.285, 0.224, 13.565], [7.682, 2.681, 12.529], [5.627, 2.104, 18.496], [9.435, 6.133, 12.245], [4.544, 3.034, 14.857], [0.086, 8.541, 18.126]]}, "structure_after_r2SCAN": {"cell_angstrom": [10.5, 10.5, 29.0], "elements": "Si O O Si O O O O O O O O O O Si O O O O Si O Si O Si O O O Si O O Si O Si Si O O O O O Si O O Si Si Si Si Si O O O O O O Si Si O O O Si Si Si Si O O O O O O Si Si O O O O O Hf O O Hf Hf O O O Hf Hf O Hf O Hf O O Hf O O O O O O O O O O Hf Hf O Hf O Hf Hf Hf O O Hf O O O O O O O O Hf O O O O O O Hf O O Hf O Hf Hf O Hf O Hf Hf Hf O O O O O O Zr O O O Zr O O O O O O Zr Zr O Zr O O Y Zr Y", "tags": "01100000110010110111111101010010011001101110101111100110110000110000011012222112121222122211122222122121112111112111221112112121122211112221212211111111111111111111111", "positions_angstrom": [[5.218, 5.362, 7.866], [0.957, 9.736, 15.781], [7.998, 3.889, 9.083], [4.324, 3.213, 5.977], [1.137, 1.319, 5.793], [6.629, 0.207, 5.995], [0.399, 10.289, 7.947], [4.559, 6.758, 7.307], [1.848, 5.4, 9.093], [1.279, 1.148, 11.737], [2.836, 3.386, 5.335], [2.194, 7.564, 6.523], [0.983, 8.029, 9.602], [7.838, 1.337, 8.113], [1.604, 3.765, 9.04], [9.808, 6.012, 9.806], [4.456, 1.588, 6.106], [9.325, 9.446, 9.872], [7.594, 5.789, 11.181], [9.112, 1.982, 11.889], [5.45, 5.421, 9.451], [4.112, 10.06, 9.211], [2.895, 0.58, 9.522], [6.291, 2.876, 11.83], [0.028, 6.51, 5.374], [8.951, 0.381, 12.255], [10.154, 7.907, 7.528], [0.949, 6.452, 10.037], [5.563, 3.87, 5.101], [4.366, 4.037, 7.4], [2.576, 1.516, 10.786], [4.326, 9.26, 6.154], [7.028, 4.199, 5.803], [9.39, 4.706, 8.918], [9.504, 8.351, 12.371], [3.38, 8.829, 8.519], [7.637, 2.713, 6.011], [4.825, 9.509, 10.535], [3.749, 1.184, 11.821], [1.472, 2.885, 6.072], [1.067, 6.186, 11.592], [7.242, 9.049, 11.236], [5.732, 8.634, 11.542], [0.607, 7.782, 6.205], [1.973, 8.966, 14.775], [0.201, 0.11, 6.326], [8.809, 9.428, 11.442], [5.563, 4.337, 11.849], [5.333, 5.017, 17.896], [10.215, 3.004, 12.51], [5.379, 9.158, 13.045], [1.792, 2.91, 7.663], [9.182, 0.542, 6.014], [6.044, 5.679, 10.95], [7.778, 2.305, 9.394], [9.522, 5.233, 7.424], [6.401, 2.235, 10.326], [2.427, 3.028, 10.232], [10.381, 8.952, 8.76], [7.81, 1.194, 6.511], [5.103, 0.162, 6.547], [3.623, 8.076, 7.094], [10.519, 3.616, 9.292], [9.024, 1.856, 10.296], [5.194, 0.178, 8.155], [0.514, 9.245, 5.49], [6.644, 5.122, 7.098], [0.252, 3.848, 5.598], [9.777, 5.136, 5.837], [1.413, 0.832, 13.325], [4.114, 7.042, 16.601], [8.309, 4.967, 5.115], [8.687, 2.583, 18.485], [5.576, 8.711, 21.828], [5.578, 5.992, 21.644], [2.08, 7.246, 23.226], [2.079, 5.993, 21.644], [6.366, 3.797, 15.666], [9.157, 6.118, 19.424], [5.574, 1.991, 23.217], [7.337, 10.491, 19.742], [3.824, 0.698, 23.582], [10.039, 0.388, 17.716], [7.325, 9.829, 22.114], [0.327, 4.584, 22.131], [2.074, 3.466, 21.835], [2.343, 5.915, 15.996], [7.323, 3.138, 23.651], [9.073, 1.991, 23.22], [9.076, 3.469, 21.839], [0.378, 4.708, 19.976], [5.623, 5.846, 16.094], [6.818, 7.36, 15.953], [7.325, 8.393, 23.648], [2.07, 0.742, 21.63], [9.08, 5.997, 21.65], [9.073, 0.744, 21.631], [2.078, 8.713, 21.827], [3.825, 9.939, 20.005], [0.324, 3.138, 23.653], [5.574, 0.74, 21.63], [7.312, 5.324, 19.944], [3.826, 4.581, 22.124], [1.996, 0.782, 19.506], [0.348, 7.265, 19.681], [5.492, 6.174, 19.568], [3.828, 8.394, 23.646], [1.97, 6.148, 19.491], [7.358, 2.394, 16.956], [0.307, 3.518, 18.284], [9.619, 5.061, 17.82], [3.888, 4.774, 20.007], [5.577, 7.245, 23.226], [3.442, 9.522, 15.291], [3.838, 2.835, 16.466], [1.902, 7.256, 17.625], [7.323, 0.696, 23.587], [3.83, 5.949, 23.599], [3.734, 1.96, 19.731], [4.826, 10.314, 17.634], [2.638, 1.519, 14.251], [3.827, 9.829, 22.11], [2.18, 4.693, 17.988], [1.996, 2.045, 17.823], [7.327, 5.95, 23.604], [9.085, 2.469, 15.85], [9.077, 8.716, 21.836], [0.308, 10.036, 19.971], [9.233, 0.914, 19.515], [5.577, 3.465, 21.832], [0.334, 5.95, 23.607], [2.073, 1.991, 23.218], [9.196, 5.208, 14.109], [3.907, 3.433, 18.398], [3.804, 8.493, 18.054], [2.298, 9.948, 17.955], [0.328, 9.831, 22.112], [0.322, 0.696, 23.587], [9.079, 7.248, 23.232], [5.396, 0.674, 19.444], [7.326, 4.583, 22.129], [9.08, 8.891, 16.206], [3.824, 3.139, 23.648], [0.331, 8.394, 23.646], [5.835, 7.899, 18.54], [0.114, 1.149, 14.223], [7.513, 0.44, 16.627], [10.106, 3.629, 14.443], [8.576, 7.835, 18.526], [1.917, 9.745, 13.322], [4.971, 1.117, 15.236], [9.562, 0.29, 15.774], [3.649, 7.268, 19.633], [5.348, 7.065, 11.468], [5.538, 2.101, 13.078], [1.808, 7.377, 14.78], [1.157, 4.386, 15.502], [0.384, 2.123, 19.787], [7.333, 8.764, 17.202], [3.217, 0.802, 16.416], [4.042, 5.087, 14.984], [4.375, 0.26, 13.46], [7.792, 2.805, 12.43], [5.83, 2.351, 18.354], [9.444, 6.243, 12.197], [4.733, 3.139, 14.683], [0.212, 8.71, 17.922]]}, "run_times": ["melt and quench of 2 cells with the learned potential PET-MAD, 64 runs (167 atoms): 2,131 to 6,857 s each on 4 vCPUs (AMD EPYC, Intel Xeon).", "r²SCAN relaxation, 127 runs (167 atoms): 118 to 1,053 s each on 16 vCPUs (AMD EPYC, Intel Xeon).", "HSE06 single point, 4 runs (167 atoms): 379 to 1,100 s each on 16 vCPUs (AMD EPYC)."]}